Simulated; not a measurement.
{"formula": "CoRh6Ga", "space_group": "C2/m", "property": "magnetic ground state among collinear orders", "method": {"name": "r²SCAN", "program": "dft", "known_error": "On metals of V to Ni other than oxides and halides in our tests, it told rightly whether a magnet has a net moment or is an antiferromagnet in 82 of 96, made strong magnets' net moments 14% too large on average, and gave moments to 13 of 22 that have no magnetic order. Its competing phases and elements may have used any of our builds. Put on one zero, their energies agreed within 0.13 meV per atom in nine of ten, but about one magnetic run in fifty ended in another state."}, "notes": ["The moments are spins alone, and a site's is that within a sphere whose radius is about 0.4 of its atom's shortest bond.", "A label such as Rh1 counts that element's sites, in the structure's order.", "r²SCAN puts the magnetic metals Cr, Fe and Co too low in energy beside many of their compounds, so one that has been made can seem unstable, most of all where that element is among its competing phases.", "Plain r²SCAN's moments in the antiferromagnetic metals that we tested were about right where the measured ones are large, but 1 to 2 μB too high where those are about 2 μB or less. Plain r²SCAN also gives moments, small or large, to many metals that have no magnetic order."], "caution": "Some of these results are doubtful; see the notes after them.", "structure": {"cell": {"a": 8.367, "b": 3.805, "c": 7.609, "beta": 117.11}, "sites": [["Co", "2a", 0, 0, 0], ["Rh", "4i", 0.2511, 0, 0.8766], ["Rh", "4i", 0.2492, 0, 0.3733], ["Rh", "4i", 0.5004, 0, 0.7536], ["Ga", "2c", 0, 0, 0.5]], "relaxed_in": "r²SCAN", "starting_structure": "a calculated one from the Alexandria database"}, "values": {"magnetic_order": "antiferromagnetic", "kind_of_order_is_decided_in_this_method": true, "net_moment_μB_per_formula_unit": 0.0, "site_moments_μB": {"Co": [2.16, -2.16], "Rh1": [0.31, -0.31], "Rh2": [0.06, -0.06], "Rh3": [0.08, -0.08]}, "list_of_orders": [{"order": "the ground state's order (spins opposed in none of the Co–Co pairs at 3.80 Å, none at 4.60 Å and half at 7.07 Å)", "energy_meV_per_magnetic_atom": -2.8}, {"order": "spins opposed in none of the Co–Co pairs at 3.80 Å, none at 4.60 Å and 1/4 at 7.07 Å", "energy_meV_per_magnetic_atom": -1.4}, {"order": "parallel spins", "energy_meV_per_magnetic_atom": 0}, {"order": "spins opposed in none of the Co–Co pairs at 3.80 Å, half at 4.60 Å and 1/4 at 7.07 Å", "energy_meV_per_magnetic_atom": 18.3}, {"order": "spins opposed in all of the Co–Co pairs at 3.80 Å, half at 4.60 Å and half at 7.07 Å", "energy_meV_per_magnetic_atom": 85}]}, "ground_state": {"method": "r²SCAN", "program": "dft", "energy_above_hull_meV_per_atom": 32}, "notes_on_the_results": {"notes": ["By their coarse meshes of k-points, the list's energies can be several meV off.", "Spins are parallel out to 4.60 Å, and opposed in half of the Co–Co pairs at 7.07 Å and in half at 7.61 Å. The spins form alternating (001) layers, 6.8 Å apart.", "This is the lowest state found from ten collinear starts. The list's distances and energies, per Co, are from rougher runs with fewer k-points, on the structure relaxed from parallel spins. With the two compared states relaxed and with the full k-points, this state lies 4.3 meV per Co below parallel spins. The list leaves out further states, from +30 up."]}}